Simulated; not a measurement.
{"subject": "Diffusion of one Zn adatom at a close-packed step of Pd(100)", "series": ["Adatoms at a close-packed step of Pd(100), in which the adatom changes", "Zn adatoms at a close-packed step of metals' fcc (100) faces, in which the substrate's metal changes"], "substrate": "The cell has Pd₈₀ and one adatom, in 10.96 × 12.56 Å at 84°, and is 23.5 Å high. It was cut from the fcc crystal (a = 3.875 Å in PBEsol), with close-packed rows along x, and its lowest 40 atoms are held. The slab is the vicinal (9 1 1) face, whose straight steps have no kinks and lie only four or five rows apart. The clean slab was relaxed in each semilocal method, also from one random shake, which found nothing lower by over 0.02 eV. No other reconstruction was tried, whatever the real face does.", "method": {"PBEsol": "Plane-wave PAW in the DFT code, with a cutoff of 420 eV (the middle of a smooth one), 3 × 3 k-points centred on Γ, Gaussian smearing of 0.15 eV extrapolated to zero, and a dipole correction. Sites and saddles were run without spin, unless a test of each found a lower magnetic state. Each site and saddle is converged to 0.03 eV/Å on DFT's own forces, and each saddle's DFT curvature along its path is negative or nearly zero, unless a doubt says otherwise. Forces had an SCF tolerance of 1e-6 eV an atom, which is looser than the default. Each energy had the default, and the program's search for lower electronic states. In a magnetic slab that search keeps the order of the slab's moments.", "r²SCAN+rVV10": "Converged in the same way at its own lattice constant (+0.4%), with a cutoff of 450 eV. Its points began at PBEsol's, and it had no search of its own for other sites or paths.", "RPBE": "Converged in the same way at its own lattice constant (+2.7%), with a cutoff of 420 eV. Its points began at PBEsol's, and it had no search of its own for other sites or paths.", "search": "The learned potential PET-MAD-S v1.6.0, corrected to this case's 23 PBEsol points, proposed the structures. From 18 unlike places it found 4 sites and traced 6 paths between sites, and 1 exchange with one surface atom, of which DFT followed the lowest if it came within about 0.6 eV of the hops. Every energy here is DFT's, but which sites a saddle joins, and the stability of each point in other directions, rest on that corrected potential.", "left_out": "The energies have no zero-point or thermal part, and no spin–orbit coupling. The cell is neutral, and the surface has no defects but those named."}, "known_errors": ["Against 5 measured barriers along steps, r²SCAN+rVV10's median error is 35% (0.27 eV), and against 10 measured Ehrlich–Schwoebel barriers it is 0.15 eV (120% of their mean size), with 0.68 eV the worst. PBEsol's are 39% and 136%, and RPBE's 30% and 98%. Always guessing the median measured value would err by 18% and 0.05 eV (44%), so both miss our marks. It was noticed afterwards that one measured descent probably counts from a trap at the step's brink. Counted so, r²SCAN+rVV10's median error falls to 0.10 eV (85%), which still misses. Real steps have kinks, at which descent can be easier. On flat faces, mostly of metals, r²SCAN+rVV10's barriers have a median error of 26% against 87 measurements, which misses our mark of 20%.", "Against 26 measured adsorption energies of metal atoms, nearly all on metals, r²SCAN+rVV10's median error is 26% (0.53 eV; always guessing the measured median gives 15%), and it binds too strongly in 21. That misses our mark of 10%.", "A harder search from other starts, begun on another potential, was made for 7 random cases of this sort (1 slower one had not ended, and may do worse). It changed none of 27 barriers by over 0.03 eV, and 1 more had a value in only one of the searches. Rearranged structures are only met by chance, and it met one over 0.1 eV below the usual search's lowest in none of those cases.", "In 4 random cases at steps, one more layer with a finer k-mesh and more vacuum changed barriers by a mean of 0.02 eV (4% of their mean size) and at most 0.05 eV, and adsorption energies by a mean of 0.01 eV (1% or less of their mean size) and at most 0.01 eV. It changed one case's Ehrlich–Schwoebel barriers by more, from +0.09 to -0.06 eV by a hop, and from -0.07 to -0.16 by exchange. Wider terraces weren't tried. "], "meanings": "An adsorption energy is from the clean slab and the free atom, and is negative where the atom binds. The terrace's hop runs along the step, between the first and second rows behind the edge's own. A barrier for descending counts from the lowest site at the brink, or from the terrace's if the brink has none. An Ehrlich–Schwoebel barrier is the descent's saddle less that of the terrace's hop. In an exchange the adatom takes the place of an atom of the edge, and pushes it out to the step's foot. Exchange on the terrace and along the foot isn't covered, though on some (100) faces it is the terrace's easier move.", "doubts": ["Some of these results are doubtful; see the notes after them."], "energies_eV": {"barrier for hopping on the terrace": {"PBEsol": 0.766, "r²SCAN+rVV10": 0.784, "RPBE": 0.607}, "barrier for hopping along the step's foot": {"PBEsol": 0.514, "r²SCAN+rVV10": 0.533, "RPBE": 0.433}, "barrier for descending by a hop": {"PBEsol": 0.85, "r²SCAN+rVV10": 0.923, "RPBE": 0.663}, "Ehrlich–Schwoebel barrier, by a hop": {"PBEsol": 0.158, "r²SCAN+rVV10": 0.235, "RPBE": 0.114}, "barrier for descending by exchange": {"PBEsol": 0.745, "r²SCAN+rVV10": 0.692, "RPBE": 0.593}, "Ehrlich–Schwoebel barrier, by exchange": {"PBEsol": 0.053, "r²SCAN+rVV10": 0.004, "RPBE": 0.043}, "energy at the step's foot, from the terrace": {"PBEsol": -0.338, "r²SCAN+rVV10": -0.311, "RPBE": -0.243}, "adsorption energy at the step's foot": {"PBEsol": -2.996, "r²SCAN+rVV10": -3.08, "RPBE": -2.009}}, "agreement_between_methods": ["The barrier for hopping along the step's foot spans 0.100 eV among these 3 methods, or 20% of their mean size.", "The adsorption energy at the step's foot spans 1.071 eV among these 3 methods, or 40% of their mean size.", "Of descent by a hop and descent by exchange, descent by exchange is lower in PBEsol, r²SCAN+rVV10 and RPBE.", "They agree on the sign of each energy that more than one of them gives."], "rates_per_second": {"about": "At 25, 100, 250 and 400 °C, for crossing one copy of that saddle from the site that its barrier counts from, by transition-state theory with no tunnelling or recrossing. Every method takes PBEsol's prefactors, which treat the adatom alone, on a held slab, as a quantum harmonic oscillator. The prefactors haven't been checked against measurements, and an error of 0.1 eV in a barrier changes a rate 49-fold at 25 °C and 5.6-fold at 400 °C.", "hopping on the terrace": {"prefactor": "4.6e12, 4.6e12, 4.6e12, 4.6e12 (from vibrations of 4.4, 4.4 and 5.0 THz at the site, and 3.8 and 5.5 THz across the saddle)", "PBEsol": "5.2e-1, 2.1e2, 1.9e5, 8.4e6", "r²SCAN+rVV10": "2.6e-1, 1.2e2, 1.3e5, 6.2e6", "RPBE": "2.6e2, 2.9e4, 6.5e6, 1.3e8", "fastest_over_slowest": "9.8e2, 2.5e2, 51, 21"}, "hopping along the step's foot": {"prefactor": "4.6e12, 4.6e12, 4.6e12, 4.6e12 (from vibrations of 3.9, 4.1 and 5.1 THz at the site, and 3.1 and 5.7 THz across the saddle)", "PBEsol": "9.4e3, 5.2e5, 5.1e7, 6.5e8", "r²SCAN+rVV10": "4.5e3, 2.9e5, 3.3e7, 4.7e8", "RPBE": "2.2e5, 6.5e6, 3.1e8, 2.6e9", "fastest_over_slowest": "49, 22, 9.2, 5.6"}, "descending by a hop": {"prefactor": "5.0e12, 4.9e12, 4.9e12, 4.9e12 (from vibrations of 4.2, 4.3 and 5.0 THz at the site, and 3.5 and 5.2 THz across the saddle)", "PBEsol": "2.1e-2, 1.6e1, 3.2e4, 2.1e6", "r²SCAN+rVV10": "1.2e-3, 1.7e0, 6.3e3, 6.0e5", "RPBE": "3.1e1, 5.5e3, 2.0e6, 5.3e7", "fastest_over_slowest": "2.5e4, 3.2e3, 3.2e2, 88"}, "descending by exchange": {"prefactor": "4.6e12, 4.6e12, 4.6e12, 4.6e12 (assumed to be that for hopping on the terrace, so these rates may be tenfold off or more)", "PBEsol": "1.2e0, 4.0e2, 3.0e5, 1.2e7", "r²SCAN+rVV10": "9.3e0, 2.1e3, 9.9e5, 3.0e7", "RPBE": "4.4e2, 4.5e4, 8.9e6, 1.7e8", "fastest_over_slowest": "3.7e2, 1.1e2, 29, 14"}}, "sites_and_saddles_in_PBEsol": {"terrace site": {"nearest_neighbours_A": "4 Pd at 2.48", "distance_beyond_the_edge's_row_A": -4.03, "height_over_the_edge's_row_A": 1.56, "most_displaced_atom_of_the_slab": "Pd, by 0.08 Å", "adatom's_Bader_charge_e": 0.4, "adatom's_Hirshfeld_moment_muB": 0.0, "change_in_the_work_function_eV": -0.18, "atoms_around_the_adatom_A": "Zn 0.00 0.00 0.00; Pd -1.42 -1.18 -1.65; Pd 1.42 1.60 -1.24; Pd 1.42 -1.18 -1.65; Pd -1.42 1.61 -1.24; Pd 0.00 0.49 -3.31"}, "saddle on the terrace": {"energy_over_the_terrace_site_eV": 0.766, "nearest_neighbours_A": "2 Pd at 2.40", "distance_beyond_the_edge's_row_A": -4.02, "height_over_the_edge's_row_A": 1.98, "most_displaced_atom_of_the_slab": "Pd, by 0.08 Å", "adatom's_Bader_charge_e": 0.36, "adatom's_Hirshfeld_moment_muB": 0.0, "change_in_the_work_function_eV": -0.31, "adatom's_rough_share_of_the_motion_along_the_path": 0.95, "atoms_around_the_adatom_A": "Zn 0.00 0.00 0.00; Pd 0.00 1.70 -1.69; Pd 0.00 -1.15 -2.10; Pd 2.74 1.61 -1.67; Pd -2.74 1.62 -1.68; Pd -2.74 -1.07 -2.07; Pd 2.74 -1.08 -2.07; Pd -1.37 0.56 -3.76; Pd 1.37 0.56 -3.76"}, "site at the brink": {"energy_over_the_terrace_site_eV": 0.074, "nearest_neighbours_A": "2 Pd at 2.48, 2 Pd at 2.49", "distance_beyond_the_edge's_row_A": -1.31, "height_over_the_edge's_row_A": 1.55, "most_displaced_atom_of_the_slab": "Pd, by 0.07 Å", "adatom's_Bader_charge_e": 0.38, "adatom's_Hirshfeld_moment_muB": 0.0, "change_in_the_work_function_eV": -0.18, "atoms_around_the_adatom_A": "Zn 0.00 0.00 0.00; Pd 1.42 -1.17 -1.66; Pd -1.42 -1.17 -1.66; Pd 1.42 1.58 -1.30; Pd -1.41 1.58 -1.30; Pd 0.00 0.53 -3.33"}, "saddle of the descent by a hop": {"energy_over_the_terrace_site_eV": 0.925, "nearest_neighbours_A": "2 Pd at 2.42", "distance_beyond_the_edge's_row_A": 0.65, "height_over_the_edge's_row_A": 1.86, "most_displaced_atom_of_the_slab": "Pd, by 0.06 Å", "adatom's_Bader_charge_e": 0.32, "adatom's_Hirshfeld_moment_muB": 0.0, "change_in_the_work_function_eV": -0.33, "adatom's_rough_share_of_the_motion_along_the_path": 0.99, "atoms_around_the_adatom_A": "Zn 0.00 0.00 0.00; Pd 1.43 -0.36 -1.92; Pd -1.43 -0.36 -1.92; Pd 0.00 1.42 -3.42; Pd 1.37 -3.02 -2.30; Pd -1.37 -3.02 -2.30"}, "saddle of the descent by exchange": {"energy_over_the_terrace_site_eV": 0.82, "nearest_neighbours_A": "1 Pd at 2.37, 1 Pd at 2.38, 1 Pd at 2.44, 1 Pd at 2.66, 1 Pd at 2.67", "distance_beyond_the_edge's_row_A": -0.89, "height_over_the_edge's_row_A": 0.81, "most_displaced_atom_of_the_slab": "Pd, by 1.29 Å, with its neighbours 1 Zn at 2.38, 1 Pd at 2.55, 1 Pd at 2.62, 1 Pd at 2.80 Å", "adatom's_Bader_charge_e": 0.42, "adatom's_Hirshfeld_moment_muB": 0.0, "change_in_the_work_function_eV": -0.09, "adatom's_rough_share_of_the_motion_along_the_path": 0.53, "atoms_around_the_adatom_A": "Zn 0.00 0.00 0.00; Pd -0.93 -1.92 -1.03; Pd -0.96 2.18 -0.15; Pd 2.07 1.14 -0.62; Pd 0.54 0.02 -2.61; Pd 1.89 -1.63 -0.96; Pd -2.11 0.01 -2.60; Pd 0.59 2.75 -2.19; Pd -3.48 1.07 -0.63; Pd -3.60 -1.64 -1.02; Pd 0.55 -2.72 -3.10"}, "site at the step's foot": {"energy_over_the_terrace_site_eV": -0.338, "nearest_neighbours_A": "2 Pd at 2.49, 2 Pd at 2.55, 1 Pd at 2.66", "distance_beyond_the_edge's_row_A": 2.74, "height_over_the_edge's_row_A": -0.22, "most_displaced_atom_of_the_slab": "Pd, by 0.10 Å", "adatom's_Bader_charge_e": 0.43, "adatom's_Hirshfeld_moment_muB": 0.0, "change_in_the_work_function_eV": -0.09, "atoms_around_the_adatom_A": "Zn 0.00 0.00 0.00; Pd 1.43 -1.00 -1.77; Pd -1.43 -1.00 -1.77; Pd -1.39 1.71 -1.30; Pd 1.39 1.71 -1.30; Pd 0.00 -2.65 -0.17; Pd 0.00 0.62 -3.44; Pd -2.75 -2.75 -0.20; Pd 2.75 -2.75 -0.20"}, "saddle along the step's foot": {"energy_over_the_terrace_site_eV": 0.176, "nearest_neighbours_A": "1 Pd at 2.38, 1 Pd at 2.60, 1 Pd at 2.67, 1 Pd at 2.68", "distance_beyond_the_edge's_row_A": 2.39, "height_over_the_edge's_row_A": 0.22, "most_displaced_atom_of_the_slab": "Pd, by 0.22 Å", "adatom's_Bader_charge_e": 0.4, "adatom's_Hirshfeld_moment_muB": 0.0, "change_in_the_work_function_eV": -0.12, "adatom's_rough_share_of_the_motion_along_the_path": 0.97, "atoms_around_the_adatom_A": "Zn 0.00 0.00 0.00; Pd -0.01 -0.61 -2.30; Pd 0.00 2.05 -1.61; Pd 1.36 -2.23 -0.54; Pd -1.36 -2.24 -0.55; Pd 2.74 -0.53 -2.08; Pd -2.75 -0.53 -2.08; Pd 2.73 2.12 -1.71; Pd -2.74 2.12 -1.71"}}, "clean_surface": {"work_function_eV": {"PBEsol": 5.15, "r²SCAN+rVV10": 5.07, "RPBE": 4.82}, "largest_Hirshfeld_moment_of_an_atom_muB": {"PBEsol": 0.0, "r²SCAN+rVV10": 0.48, "RPBE": 0.33}}, "free_atom": {"moment_muB": {"PBEsol": 0.0, "r²SCAN+rVV10": 0.0, "RPBE": 0.0}}, "notes_on_the_results": {"doubts": ["The clean slab is magnetic in r²SCAN+rVV10 (up to 0.48 μB on an atom) and RPBE (up to 0.33 μB on an atom), but not in PBEsol. That magnetism may be an error of the functional, which its values then carry."]}, "run_times": ["r²SCAN+rVV10 relaxation of a bulk metal in the DFT code (1 atoms): 9 s on 8 vCPUs (AMD EPYC).", "r²SCAN+rVV10 relaxation of a clean slab (80 atoms): 90 s on one H100.", "PBEsol relaxation of a bulk metal in the DFT code (1 atoms): 7 s on 8 vCPUs (AMD EPYC).", "PBEsol relaxation of a clean slab, 2 runs (80 atoms): 15 to 28 s each on one H100.", "search for sites and paths on the learned potential PET-MAD-S v1.6.0 (81 atoms): 499 s on 8 vCPUs (AMD EPYC).", "PBEsol single points that steer the search in the DFT code, 3 runs (81 atoms): 16 to 29 s each on one H100.", "search for sites and paths on the learned potential PET-MAD-S v1.6.0, corrected to the DFT points so far, 2 runs (81 atoms): 436 to 513 s each on 8 vCPUs (AMD EPYC, Intel Xeon).", "PBEsol points that settle a minimum, and its search for lower states, in the DFT code, 3 runs (81 atoms): 35 to 39 s each on one H100.", "PBEsol points that settle a saddle, and its search for lower states, in the DFT code, 4 runs (81 atoms): 35 to 38 s each on one H100.", "PBEsol single point of a clean slab, with the search for lower states, in the DFT code (80 atoms): 31 s on one H100.", "PBEsol states of a free atom in the DFT code (1 atoms): 11 s on 8 vCPUs (AMD EPYC).", "PBEsol single points for the adatom's vibrations in the DFT code, 6 runs (81 atoms): 20 to 28 s each on one H100.", "r²SCAN+rVV10 single point of a clean slab, with the search for lower states, in the DFT code (80 atoms): 29 s on one H100.", "r²SCAN+rVV10 states of a free atom in the DFT code (1 atoms): 23 s on 8 vCPUs (AMD EPYC).", "r²SCAN+rVV10 points that settle a minimum, and its search for lower states, in the DFT code, 3 runs (81 atoms): 37 to 51 s each on one H100.", "r²SCAN+rVV10 points that settle a saddle, and its search for lower states, in the DFT code, 4 runs (81 atoms): 44 to 47 s each on one H100.", "RPBE relaxation of a bulk metal in the DFT code (1 atoms): 12 s on 8 vCPUs (AMD EPYC).", "RPBE relaxation of a clean slab, 2 runs (80 atoms): 16 to 27 s each on one H100.", "RPBE single point of a clean slab, with the search for lower states, in the DFT code (80 atoms): 23 s on one H100.", "RPBE states of a free atom in the DFT code (1 atoms): 7 s on 8 vCPUs (AMD EPYC).", "RPBE points that settle a minimum, and its search for lower states, in the DFT code, 3 runs (81 atoms): 28 to 31 s each on one H100.", "RPBE points that settle a saddle, and its search for lower states, in the DFT code, 4 runs (81 atoms): 34 to 38 s each on one H100."]}